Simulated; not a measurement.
{"formula": "Sr2MgWO6", "space_group": "I4/m", "property": "point defect", "of": {"defect": "W vacancy"}, "method": {"name": "DD-RSH-CAM supercell at one k-point, with the atoms held where r²SCAN left them after a search in PBEsol, and corrected for its size", "program": "VASP 6.6.1, with our DFT code for the band gap and the permittivities, and pydefect 0.10.1 for the correction", "known_error": "This sort of defect wasn't checked systematically, but donors' levels deeper than 0.1 eV were 0.4 eV from measured ones on average, and anion vacancies' 0.2 eV."}, "notes": ["Charges from +4 to −6 were calculated, in a supercell of 60 atoms whose images lie 9.7 Å apart. There, at one mean-value k-point, away from Γ, VASP relaxed 89 defect structures with PBEsol, and then, with r²SCAN, the best at each charge that the defect held. A relaxation stops, often at its first step in the second functional, once it is predicted to gain under 4 meV more in the first or 8 meV in the second, and that gain is counted. One that runs out of steps may have up to 50 meV left. The size correction (after Kumagai and Oba) uses a static permittivity of 19 to 22 by axis.", "The remaining notes are on the crystal's structure and ground state.", "In a wide-gap oxide of Ti, V, Nb, Ta, Mo or W, the gap in r²SCAN is typically 0 to 15% below the measured edge of absorption, by our tests."], "caution": "Some of these results are doubtful; see the notes after them.", "values": {"stable_charges": null, "transition_levels": null}, "structure": {"cell": {"a": 5.57, "c": 7.971}, "sites": [["Sr", "4d", 0, 0.5, 0.25], ["Mg", "2a", 0, 0, 0], ["W", "2b", 0, 0, 0.5], ["O", "4e", 0, 0, 0.259], ["O", "8h", 0.2238, 0.2946, 0]], "relaxed_in": "r²SCAN", "starting_structure": "a calculated one from the Materials Project"}, "ground_state": {"method": "r²SCAN", "program": "our DFT code", "energy_above_hull_meV_per_atom": 0, "magnetic_order": "none"}, "notes_on_the_results": {"notes": ["VASP then ran DD-RSH-CAM on twelve of the defect's structures and on the perfect cell, with the atoms held. Those are the states that were stable in r²SCAN or might become so, and the hybrid hasn't tested any other charge. The valence-band top is the perfect cell's highest level, moved by r²SCAN's step from its k-point to the true top, and the gap of 5.8 eV is DD-RSH-CAM's by our DFT code. These values leave out spin–orbit coupling, which narrows the ground state's gap by 0.02 eV. DD-RSH-CAM's share of exact exchange falls from 100% at short range to 25% at long range, which is the inverse of the crystal's electronic permittivity, and is half way between at 0.3 Å. Where a band edge is made of d levels whose shell isn't full, DD-RSH-CAM's gap can be far too wide: by 1 to 3 eV in the monoxides from MnO to NiO (Liu et al., 2020, J. Phys.: Condens. Matter 32, 015502). In our tests it is 0.7 eV too wide in TiO₂, whose shell is empty, and in LiCoO₂, whose cobalt has no moment, it is 6.5 eV where HSE06 gives 4.2.", "Its levels in DD-RSH-CAM aren't settled, since not every run finished soundly.", "Counting from the valence-band top, the study from r²SCAN's energies, in HSE06's gap of 4.5 eV, has (+4/+3) at 0.40 eV; (+3/+2) at 1.36 eV; (+2/+1) at 1.98 eV; (+1/−1) at 2.09 eV; (−1/−2) at 2.12 eV; (−2/−5) at 2.72 eV; (−5/−6) at 2.90 eV. That puts (+4/+3) 4.05 eV, (+3/+2) 3.10 eV, (+2/+1) 2.48 eV, (+1/−1) 2.36 eV, (−1/−2) 2.34 eV, (−2/−5) 1.74 eV and (−5/−6) 1.56 eV below HSE06's conduction-band bottom. That study's energy at a charge of −5 isn't plain r²SCAN's, whose self-interaction tends to spread a carrier. The trapped hole's energy is taken from its orbital, as calculated in the same structure without that carrier. Not all of that study's levels are settled.", "These further numbers aren't settled. By DD-RSH-CAM's own states, at +4, +2, +1, 0, −1, −2, −3, −4, −5 and −6, (+4/+2) lies 1.88 eV above the valence-band top, (+2/+1) lies 2.81 eV above the valence-band top, (+1/−1) lies 2.76 eV below the conduction-band bottom, (−1/−2) lies 2.66 eV below the conduction-band bottom, (−2/−5) lies 2.09 eV below the conduction-band bottom and (−5/−6) lies 1.95 eV below the conduction-band bottom."]}, "run_times": {"this_property": ["Our DFT code, r²SCAN DFPT permittivity and Born charges with their ground state (10 atoms, 4×4×4 k-mesh, further k-points of its own for the field's response): 18 s on 4 vCPUs (AMD EPYC).", "Our DFT code, RPA@r²SCAN dielectric matrix at one q-point with its ground state (10 atoms, 4 k-points, 1,110 empty bands, 150 eV screening cutoff): 10 s on 16 vCPUs (AMD EPYC).", "Our DFT code, DD-RSH-CAM single point (10 atoms, 4×4×4 k-mesh): 18 s on 16 vCPUs (AMD EPYC).", "Our DFT code, DD-RSH-CAM's screened stand-in single point with band energies (10 atoms, 4×4×4 k-mesh, bands at 5 k-points): 45 s on 16 vCPUs (AMD EPYC).", "Our DFT code, HSE06 single point with band energies (10 atoms, 4×4×4 k-mesh, bands at 5 k-points): 20 s on 16 vCPUs (AMD EPYC).", "Our DFT code, r²SCAN single point with band energies (10 atoms, 6×6×6 k-mesh, bands at 4 k-points): 6 s on 4 vCPUs (AMD EPYC).", "Our DFT code, r²SCAN DFPT Γ-point phonons, permittivity and Born charges with their ground state (10 atoms, 4×4×4 k-mesh, further k-points of its own for the field's response): 9 s on 16 vCPUs (AMD EPYC).", "pydefect, finite-size charge corrections, 114 runs: 1 to 4 s each on 4 vCPUs, summing to 4.7 min.", "Its runs, timed or not, include those on the perfect crystal, and the semilocal search for the defect's structures."]}}